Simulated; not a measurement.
{"formula": "CsCdBrCl2", "space_group": "P4/mmm", "property": "refractive index and optical absorption", "method": {"name": "r²SCAN+rVV10 by independent particles, moved to HSE06's gap, without excitons, local fields, phonons or spin–orbit coupling", "program": "dft", "known_error": "In our tests on 54 crystals with direct gaps over 1.2 eV, it missed the refractive index measured below the gap by 3% on average, while Abbe numbers were about a quarter too high, and absorption near the edge was often only half the measured."}, "notes": ["The onsets share the error of HSE06's gap. In our tests on 31 oxides and halides of Zn, Cd, Ga, In, Ge, Sn or Sb, HSE06's gap was nearly always narrower than the measured one, by 0.55 eV on average.", "The remaining notes are on the crystal's structure and ground state.", "The gap of a halide in r²SCAN+rVV10 is typically 25 to 35% too narrow, by our tests."], "caution": "Some of these results are doubtful; see the notes after them.", "values": {"refractive_index_at_long_wavelengths": 1.84, "electronic_permittivity": 3.38, "refractive_index_at_589_nm": 1.88, "refractive_index_at_589_nm_by_polarisation": {"across c": 1.87, "along c": 1.92}, "birefringence_at_long_wavelengths": 0.039, "birefringence_at_589_nm": 0.049, "abbe_number": 24, "onset_of_direct_absorption_at_1_per_μm_eV": 3.29, "onset_above_band_gap_eV": 0.69, "onset_of_direct_absorption_at_10_per_μm_eV": 5.44, "direct_absorption_at_589_nm_per_μm": 0, "efficiency_of_an_ideal_solar_cell_0.5_μm_thick_by_direct_absorption_percent": 1.7}, "structure": {"cell": {"a": 5.237, "c": 5.468}, "sites": [["Cs", "1a", 0, 0, 0], ["Cd", "1d", 0.5, 0.5, 0.5], ["Br", "1c", 0.5, 0.5, 0], ["Cl", "2e", 0, 0.5, 0.5]], "relaxed_in": "r²SCAN+rVV10", "starting_structure": "a calculated one from the Alexandria database"}, "ground_state": {"method": "r²SCAN+rVV10", "program": "dft", "energy_above_hull_meV_per_atom": 12, "magnetic_order": "none"}, "notes_on_the_results": {"notes": ["Every transition is moved up by 0.66 eV, which makes the least direct gap 3.21 eV, as in HSE06. The band gap in HSE06 is 2.60 eV, and without phonons nothing is absorbed between the two.", "The transition across r²SCAN+rVV10's least direct gap, at Γ, is allowed: its Kane energy 2|p|²/m is 1.71 eV, as a mean over polarisations (2.6 across c and 0.00 along c). That is summed over the 2 transitions within about 0.03 eV of the lowest. Another strong transition lies only 0.08 eV higher, and isn't counted.", "The polarisations' onsets lie close together: their spread, from where one reaches 1 per μm to where all do, is 0.03 eV.", "Up to 10 eV, the mean ε₂, smoothed by 0.1 eV, has peaks of 2.8 at 6.8 eV and 4.2 at 8.7 eV.", "Sunlight (AM1.5G) offers 5.0 mA/cm² above the band gap of 2.60 eV, of which a film 500 nm thick on a mirror, with no reflection at its front, absorbs 0.8 by direct transitions. With only the radiative loss of a perfect absorber with that gap, a film's efficiency would be 1.7%. With so indirect a gap a real film also absorbs with a phonon's help, as silicon does, and could be far more efficient.", "Spin–orbit coupling, which is left out, narrows the band gap by 0.05 eV, and may move the onsets by as much."]}, "run_times": {"this_property": ["HSE06 single point with band energies (5 atoms, 54 k-points, bands at 3 k-points): 15 s on 16 vCPUs (Intel Xeon).", "r²SCAN+rVV10 single point with independent-particle optics (5 atoms, 108 k-points, 52 bands, k·p interpolation between the k-points): 22 s on 4 vCPUs (Intel Xeon).", "r²SCAN+rVV10 single point with independent-particle optics (5 atoms, 108 k-points, 1 k-point for the optics, 12 empty bands): 12 s on 4 vCPUs (Intel Xeon).", "Together these used 6.3 vCPU-minutes."]}}